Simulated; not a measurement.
{"formula": "Rb5SI2Br", "space_group": "Cmcm", "property": "relaxed structure and formation energy", "method": {"name": "r²SCAN+rVV10", "program": "dft"}, "notes": ["The values with spin–orbit coupling rest on a further run, with no atom moved. All the others leave it out.", "The hull is built from a list of measured and predicted phases of these elements, in the same method. Most of those were relaxed by a learned potential and then loosely by DFT, which in a few left the potential's cell as it was.", "A label such as Rb1 counts that element's sites, in the structure's order.", "Our list of phases has no other structure of this formula, so none was compared.", "The gap in r²SCAN+rVV10 is typically 20 to 30% too narrow, by our tests."], "values": {"formation_energy_eV_per_atom": -1.566, "energy_above_hull_meV_per_atom": 44, "cohesive_energy_eV_per_atom": 2.86, "band_gap_eV": 2.36, "gap_is_direct": false, "least_direct_gap_eV": 2.4, "density_g_per_cm3": 3.39, "volume_Å3_per_atom": 43.12, "magnetic_order": "none", "formation_energy_with_spin_orbit_eV_per_atom": -1.559, "band_gap_with_spin_orbit_eV": 2.35, "least_direct_gap_with_spin_orbit_eV": 2.39, "dimensions_of_bonding": 3, "is_polar": false, "nearest_neighbours_Å": {"Rb–S": 3.15, "Rb–Br": 3.26, "Rb–I": 3.73}, "neighbours": {"Rb1": "2 Br at 3.30 Å (180° apart) and 4 I at 3.76 Å [RbBr₂I₄ octahedron, angles 83 to 97°]", "Rb2": "1 S at 3.16 Å, 1 Br at 3.39 Å (S–Rb–Br 180°) and 4 I at 3.82 Å [RbSBrI₄ octahedron, angles 82 to 97°]", "Rb3": "1 S at 3.15 Å, 2 Br at 3.26 Å and 2 I at 3.73 Å [distorted RbSBr₂I₂ trigonal bipyramid]", "Rb4": "2 S at 3.22 Å (102° apart), 2 Rb at 3.79 Å and 3 I (1 at 3.84 and 2 at 3.91 Å)", "S": "6 Rb (1 at 3.15, 1 at 3.16 and 4 at 3.22 Å)", "I": "8 Rb at 3.73 to 3.91 Å", "Br": "5 Rb (2 at 3.26, 2 at 3.30 and 1 at 3.39 Å)"}, "lowest_mixture_of_other_formulas": [{"formula": "RbI", "space_group": "Fm-3m", "share_of_atoms": 0.444, "formation_energy_eV_per_atom": -1.71, "structure_is_from": "the Materials Project"}, {"formula": "Rb2S", "space_group": "Fm-3m", "share_of_atoms": 0.333, "formation_energy_eV_per_atom": -1.227, "structure_is_from": "the Materials Project"}, {"formula": "RbBr", "space_group": "Pm-3m", "share_of_atoms": 0.222, "formation_energy_eV_per_atom": -1.985, "structure_is_from": "the Materials Project"}], "energy_above_that_mixture_meV_per_atom": 44}, "structure": {"cell": {"a": 5.004, "b": 23.577, "c": 13.158}, "sites": [["Rb", "4a", 0, 0, 0], ["Rb", "4c", 0, 0.1311, 0.25], ["Rb", "4c", 0, 0.3988, 0.25], ["Rb", "8f", 0, 0.2232, 0.5969], ["S", "4c", 0, 0.265, 0.25], ["I", "8f", 0, 0.382, 0.5318], ["Br", "4c", 0, 0.9875, 0.25]], "relaxed_in": "r²SCAN+rVV10", "before_relaxation": {"source": "a calculated one from the Alexandria database", "space_group": "Cmc2_1", "cell": {"a": 5.104, "b": 21.176, "c": 17.163}, "sites": [["Rb", "4a", 0, 0.0079, 0], ["Rb", "4a", 0, 0.1147, 0.2279], ["Rb", "4a", 0, 0.2147, 0.6486], ["Rb", "4a", 0, 0.2491, 0.881], ["Rb", "4a", 0, 0.4105, 0.2936], ["S", "4a", 0, 0.2624, 0.2613], ["I", "4a", 0, 0.3628, 0.518], ["I", "4a", 0, 0.4263, 0.8843], ["Br", "4a", 0, 0.0476, 0.6784]]}}, "notes_on_the_results": {"notes": ["DFT reaches this structure both by itself and after a learned potential has taken the relaxation's first steps. No distortion of lower symmetry was looked for, except any that an order of spins or orbitals brings, so the crystal may be unstable against one.", "The crystal's relaxation began in space group Cmc2_1 with 18 atoms in the primitive cell, and ended within 0.03 Å of the higher symmetry of space group Cmcm.", "The formation energy is relative to bcc Rb, orthorhombic S₈, solid I₂ and solid Br₂.", "The RbBr in the mixture lies 3 meV per atom below its usual form, which is in space group Fm-3m (COD 9009737).", "No moments survive from a start with parallel spins.", "The band gap is indirect, from the zone-boundary point k = (0.5, 0.5, 0.5) to Γ. The least direct gap lies at Γ. Here k is in the reciprocal axes of the conventional cell."], "on_the_method": {"known_error": "On compounds with a large volume per atom in our tests, it missed measured formation enthalpies by 0.06 eV per atom and volumes by 1.7% on average. Its competing phases and elements may have used any of our builds. Put on one zero, their energies agreed within 0.13 meV per atom in nine of ten, but about one magnetic run in fifty ended in another state."}}, "run_times": {"relaxation_and_ground_state": ["The learned potential PET-MAD, first guess at the structure, which DFT may not use (18 atoms): 15 s on 4 vCPUs (AMD EPYC).", "r²SCAN+rVV10 single point, 3 runs (18 atoms): from 17 s (10 k-points) to 39 s (12 k-points, spin-polarised) on 4 vCPUs (Intel Xeon), summing to 94 s.", "r²SCAN+rVV10 relaxation, 5 runs (18 atoms): from 9 s (10 k-points, 2 steps) to 37 s (81 k-points, 2 steps) on 16 vCPUs (Intel Xeon), summing to 2.2 min.", "r²SCAN+rVV10 single point with band energies, 2 runs (18 atoms, 20 k-points): 13 s (bands at 9 k-points) and 16 s (bands at 27 k-points) on 16 vCPUs (Intel Xeon).", "r²SCAN+rVV10+SOC single point with band energies (18 atoms, 10 k-points, bands at 8 k-points): 53 s on 16 vCPUs (AMD EPYC).", "Together these used 65 vCPU-minutes."]}}